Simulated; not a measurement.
{"formula": "Sr2ScPd3As4", "space_group": "P-4m2", "property": "optical response and colour of a metal", "method": {"name": "r²SCAN", "program": "dft", "known_error": "In our tests on 21 metals, its reflectance near 633 nm missed the measured one by 4 percentage points in the median, but by 19 to 28 in copper, TiN and AuAl₂, and in an earlier test by 38 in VN."}, "notes": ["The spectrum is that of independent particles, without local fields or spin–orbit coupling. The free electrons' damping isn't calculated, but taken as 0.1 eV. The transitions between bands are smeared by 0.1 eV, and their lifetimes, which would smooth peaks and dips, are left out.", "A reflectance is a flat surface's at normal incidence, and the colour is that of its mirror reflection in daylight. They and ε are means over polarisations. The film is free-standing and has that mean ε, and the sunlight is AM1.5G. The sphere is far smaller than the wavelength, and a value for a range is a mean over photon energy. The dip is the lowest clear local minimum from 390 to 750 nm, and its place is only rough.", "The lowest plasmon is taken as the first energy at which ε₁ rises through zero with an ε₂ under 2, or under 5 if that zero is sharp. The strongest peak of energy loss can lie far higher. Over 8 eV ε₁ often grazes zero, so the plasmon can be many eV wide, and another zero could have counted. Its energy hasn't been tested against measurement."], "values": {"unscreened_plasma_energy_of_free_electrons_eV": 3.0, "least_unscreened_plasma_energy_over_polarisations_eV": 1.19, "polarisation_of_plasmon_and_onset": "across c", "lowest_plasmon_eV": 14.65, "interband_onset_eV": null, "reflectance_percent": {"450 nm": 37, "550 nm": 34, "633 nm": 34, "650 nm": 34}, "permittivity_at_633_nm": {"ε1": 5.3, "ε2": 8.9}, "dip_in_reflectance": {"wavelength_nm": 700, "reflectance_percent": 32}, "interband_ε2": {"0.5 eV": 39, "0.75 eV": 19, "1 eV": 10, "1.25 eV": 8.9, "1.5 eV": 7.3, "2 eV": 8.9, "3 eV": 10, "5 eV": 7.4}, "colour_CIELAB": {"L*": 65, "a*": 0, "b*": -3, "C*": 3}, "sunlight_absorbed_by_an_opaque_piece_percent": 55, "daylight_through_a_10_nm_film_percent": 43, "width_of_hyperbolic_range_eV": 0.0, "absorption_of_a_small_sphere_in_water_um2_per_um3": {"400 to 700 nm": 15, "700 to 1350 nm": 12}, "mean_interband_ε2_from_800_to_2500_nm": 14}, "structure": {"cell": {"a": 4.413, "c": 10.725}, "sites": [["Sr", "2g", 0, 0.5, 0.2668], ["Sc", "1a", 0, 0, 0], ["Pd", "1b", 0.5, 0.5, 0], ["Pd", "2g", 0, 0.5, 0.6141], ["As", "1c", 0.5, 0.5, 0.5], ["As", "1d", 0, 0, 0.5], ["As", "2g", 0, 0.5, 0.8576]], "relaxed_in": "r²SCAN", "starting_structure": "a calculated one from the Alexandria database"}, "ground_state": {"method": "r²SCAN", "program": "dft", "energy_above_hull_meV_per_atom": 76, "magnetic_order": "none"}, "notes_on_the_results": {"notes": ["The free electrons' plasma energy is 3.00 eV (3.6 across c and 1.2 along c). The plasmon is given for light polarised across c, where the crystal conducts best. That polarisation's ε₁ first rises through zero at 1.62 eV, but with an ε₂ of 6.8 that is too damped to count as a plasmon. The lowest zero that is sharp, or has little loss, is the plasmon at 14.65 eV.", "Up to 8 eV, the mean ε₂ of the transitions between bands has a local peak of 10 at 2.9 eV. For light polarised across c, the ε₂ of the transitions between bands is already over 1 at 0.3 eV, the lowest energy that is looked at, so no onset is given. A clear window, in which it stays under 1 just above the plasmon, is looked for only where the plasmon lies under 5 eV.", "At 633 nm, depending on the polarisation, it reflects 32% across c and 38% along c, a contrast of 6 points.", "Between 0.5 and 5 eV, a small sphere of it in water absorbs with its most prominent peak at 1.52 eV, where its cross-section for each volume is 17 μm² per μm³ and ε is −1.9 + 6.9i for the polarisation that absorbs most. By 5 eV that cross-section has risen further, to 50. The sphere's plasmon needs ε₁ near −3.5 and a small ε₂.", "From 0.91 eV to 1.62 eV, ε₁ is negative for one polarisation and positive for another, and that is the widest of several such stretches. But to count as hyperbolic it has to be larger in size than ε₂ in both, and no such range is 0.05 eV wide. Within that stretch it comes nearest at 1.33 eV, where ε is −5.4 + 8.6i across c and 6.2 + 9.7i along c."]}, "run_times": {"this_property": ["r²SCAN single point with independent-particle optics (10 atoms, 294 k-points, 147-point k-mesh for the optics, 163 bands, k·p interpolation between the k-points): 96 s on 4 vCPUs (AMD EPYC)."]}}